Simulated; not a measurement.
{"formula": "SrCu10In", "space_group": "Pmmm", "property": "orbital make-up of the electronic states", "method": {"name": "r²SCAN, with Löwdin's projections of the states", "program": "our DFT code", "known_error": "In our tests on 61 crystals, our DFT code and VASP agreed within 0.05 eV on a centre and 1 point on a share nine times in ten, but another choice of orbitals often changes a share by 10 to 60% of itself, and typically moves a centre by 0.1 eV, or by 0.3 for an early metal's d and 0.7 for a metal's p."}, "notes": ["Our DFT code projects the states on free atoms' orbitals, made orthogonal by Löwdin's method, and our own script averages over energy, so counts and shares are approximate.", "A shell's centre is the mean energy of the middle 80% of its filled states, over all its element's atoms, and its marks are the means around their 10% and 90% points. Its count includes its share of the bonds, so a formally empty shell has one too.", "Energies are from the Fermi level, and states are counted down to −12 eV, or −17 for In 5s and In 5p. A shell may have gaps between its marks, so its centre is a mean and needn't be a level. Weight in a distant band can pull a mark far out, and the centre too.", "Densities of states are of both spins, and are converged to about 5%, except beside narrow peaks and in dips. Those at the Fermi level are averaged over about 0.1 eV, so beside a steep edge they take in its tail.", "The empty d shell of Sr is projected on for the shares, and not for the counts.", "The d shell of Sr is wide enough to take in part of the neighbours' states, so its weight at the Fermi level can be too high.", "These states are calculated without spin–orbit coupling, which would split In 5p."], "caution": "Some of these results are doubtful; see the notes after them.", "values": {"filled_shells": {"Cu 3d": {"electrons_per_atom": 9.8, "centre_eV": -3.08, "lower_mark_eV": -4.3, "upper_mark_eV": -2.0}, "In 5s": {"electrons_per_atom": 1.4, "centre_eV": -5.55, "lower_mark_eV": -8.6, "upper_mark_eV": -1.2}, "In 5p": {"electrons_per_atom": 2.5, "centre_eV": -3.55, "lower_mark_eV": -6.9, "upper_mark_eV": -0.3}}, "states_at_the_fermi_level_per_eV_per_atom": 0.34, "mean_states_per_eV_per_atom_in_ranges_from_the_fermi_level": {"−1.5 to 0 eV": 0.32, "−0.3 to 0 eV": 0.33, "0 to 0.3 eV": 0.33, "0 to 1.5 eV": 0.34}, "shares_at_the_fermi_level_percent": {"Cu 3d": 25, "In 5p": 20, "Sr 4d": 10, "In 5s": 3, "the rest": 43}, "states_at_the_fermi_level_per_eV_per_atom_of_its_element": {"Sr 4d": 0.39, "Cu 3d": 0.1, "In 5s": 0.12, "In 5p": 0.79}}, "structure": {"cell": {"a": 4.072, "b": 4.97, "c": 8.72}, "sites": [["Sr", "1a", 0, 0, 0], ["Cu", "1d", 0.5, 0, 0.5], ["Cu", "1f", 0.5, 0.5, 0], ["Cu", "2q", 0, 0, 0.3477], ["Cu", "2r", 0, 0.5, 0.191], ["Cu", "4v", 0.5, 0.2515, 0.2569], ["In", "1g", 0, 0.5, 0.5]], "relaxed_in": "r²SCAN", "starting_structure": "a calculated one from the Alexandria database"}, "ground_state": {"method": "r²SCAN", "program": "our DFT code", "energy_above_hull_meV_per_atom": 95, "magnetic_order": "none"}, "notes_on_the_results": {"notes": ["Within 1.5 eV of the Fermi level the density of states, per eV and atom and averaged over about 0.1 eV, is highest (0.44) at the lower end of that range. Within 1.5 eV of the Fermi level it is lowest (0.28) at −1.15 eV.", "The rest of the states lies in shells that aren't named, such as most elements' outer s, or in no orbital, as between the atoms. At the Fermi level it is so large that the named shells are a poor description. Most metals' empty p shells aren't projected on, so their neighbours' counts and shares take in part of that weight."]}, "run_times": {"this_property": ["Our DFT code, r²SCAN single point with density of states, 2 runs (12 atoms, 252 k-points, 1,664-point k-mesh for the density of states): 82 s to 1.9 min each on 16 vCPUs (Intel Xeon).", "Of these, the runs added for the analysis of the shells (methods run: r²SCAN) used 22 vCPU-minutes.", "Of these, the runs added for the analysis of the Fermi level (methods run: r²SCAN) used 31 vCPU-minutes.", "A calculation may also rest on runs that weren't added for it."]}}